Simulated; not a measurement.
{"formula": "CuTeSe4", "space_group": "P2/c", "property": "plasma frequency and Fermi velocity", "method": {"name": "r²SCAN+rVV10", "program": "The DFT code and BoltzTraP2 26.3.1", "known_error": "In our tests on 28 metals, its plasma frequencies missed the measured ones by 13% in the median and were mostly too high, most of all in the magnets Fe and FeSn, at 1.7 and 2.6 times the measured."}, "notes": ["BoltzTraP2 interpolated the bands from 3987 irreducible k-points. The sums over the Fermi surface are at 300 K, without spin–orbit coupling. The plasma frequency is Drude's, unscreened. All electrons are taken to have one mean free path λ, which isn't calculated. Correlations that make electrons heavier are left out."], "structure": {"cell": {"a": 5.216, "b": 7.686, "c": 8.012, "beta": 108.9}, "sites": [["Cu", "2e", 0, 0.2449, 0.25], ["Te", "2f", 0.5, 0.7122, 0.25], ["Se", "4g", 0.1964, 0.4235, 0.0806], ["Se", "4g", 0.2141, 0.0467, 0.4859]], "relaxed_in": "r²SCAN+rVV10", "starting_structure": "a calculated one from the Alexandria database"}, "values": {"plasma_frequency_eV": 1.86, "rms_fermi_velocity_1e5_m_per_s": 2.68, "resistivity_times_mean_free_path_1e-16_ohm_m2": 41.7, "lowest_plasma_frequency_eV": 1.65, "highest_plasma_frequency_eV": 2.2, "resistivity_times_mean_free_path_along_best_axis_1e-16_ohm_m2": 30.8, "resistivity_times_mean_free_path_along_worst_axis_1e-16_ohm_m2": 52.2}, "ground_state": {"method": "r²SCAN+rVV10", "program": "dft", "energy_above_hull_meV_per_atom": 120, "magnetic_order": "none"}, "notes_on_the_results": {"notes": ["The plasma frequency is 2.20 eV at 10° from [10−1], 1.68 at 15° from [101] and 1.65 along b, with a root mean square of 1.86. On their own k-mesh, these sums have 0.47 states per eV and atom at the Fermi level.", "The resistivity times λ is 30.8 × 10⁻¹⁶ Ω m² at 18° from [10−1], 49.2 along b and 52.2 at 7° from [101], with a harmonic mean of 41.7."]}, "run_times": {"this_property": ["r²SCAN+rVV10 single point with band energies, 12 runs (12 atoms, 144 k-points): from 19 s (bands at 82 k-points) to 76 s (bands at 1,329 k-points) on 16 vCPUs (AMD EPYC), summing to 8.5 min.", "BoltzTraP2, band interpolation and Boltzmann transport, 4 runs (12 atoms): from 2 s (5 bands, 82 irreducible k-points) to 11 s (6 bands, 1,418 irreducible k-points) on 4 vCPUs (AMD EPYC), summing to 19 s.", "BoltzTraP2, band interpolation and Boltzmann transport (12 atoms, 6 bands, 3,987 irreducible k-points): 47 s on 32 vCPUs (AMD EPYC).", "Together these used 2.7 vCPU-hours."]}}